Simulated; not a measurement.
{"formula": "K3SbS4", "space_group": "Cmc2_1", "property": "the electronic and static permittivities, Born charges and optical vibrations at Γ", "method": {"name": "the dielectric response, starting from the crystal as relaxed in r²SCAN+rVV10", "program": "our DFT code", "run_in": "r²SCAN+rVV10", "as_run": ["Our DFT code calculated the response to a field by perturbation theory in r²SCAN, and the vibrations at Γ from displacements in r²SCAN+rVV10, for the relaxed crystal."], "by_quantity": ["birefringence: r²SCAN, of the electrons alone, at long wavelengths; in size", "electronic permittivity: r²SCAN", "refractive index: r²SCAN, of the electrons alone, at long wavelengths"], "in_general": "Perturbation theory gives the electronic permittivity and, except in most magnets, the Born charges. Where it can't take the ground state's functional, another stands in. Harmonic vibrations give the ions' part. Against measurements, r²SCAN's electronic permittivity was typically 5% off (HSE06's 2%), at worst 31% high or 66% low, and the top frequency 3%. Across 120 crystals, r²SCAN's static permittivity was typically 4% off below 20, and 21% above. Our DFT code gives the electrons' response and force constants. A repeat uses VASP. Our own scripts take slopes where runs give only forces or Berry phases, impose symmetry and sum rules, find the modes, and apply Gonze and Lee's formulas."}, "notes": ["Our DFT code calculated the response to a field by perturbation theory in r²SCAN, and the vibrations at Γ from displacements in r²SCAN+rVV10, for the relaxed crystal."], "structure": {"cell": {"a": 10.585, "b": 11.229, "c": 7.64}, "sites": [["K", "4a", 0, 0.2026, 0], ["K", "8b", 0.2235, 0.4698, 0.0091], ["Sb", "4a", 0, 0.2552, 0.5009], ["S", "4a", 0, 0.07, 0.356], ["S", "4a", 0, 0.4106, 0.294], ["S", "8b", 0.1808, 0.2707, 0.6776]], "relaxed_in": "r²SCAN+rVV10", "starting_structure": "a measured one from the Crystallography Open Database"}, "values": {"electronic_permittivity": "3.71 (in r²SCAN)", "static_permittivity": 6.9, "refractive_index": "1.926 (in r²SCAN)", "birefringence": "0.018 (in r²SCAN)", "lowest_optical_vibration_at_Γ_in_cm⁻¹": 24, "highest_vibration_at_Γ_without_the_longitudinal_shift_in_cm⁻¹": 377, "highest_vibration_at_Γ_with_the_longitudinal_shift_in_cm⁻¹": 388}, "notes_on_the_results": {"notes": ["Electronic permittivity ε∞, with the ions held: 3.74 along a, 3.67 along b and 3.71 along c, with a mean of 3.71. Well below the gap and above the vibrations, the mean gives a refractive index of 1.926, and the birefringence is 0.018.", "Born charges in e, as means over directions: K1 +1.18 (principal values +1.06, +1.10 and +1.36), K2 +1.17 (principal values +1.05, +1.08 and +1.39), Sb +2.90, S1 −1.66 (principal values −2.25, −1.41 and −1.32), S2 −1.63 (principal values −2.23, −1.34 and −1.32), S3 −1.57 (principal values −2.10, −1.34 and −1.27). For a shift and a field along c they are +1.36, +1.08, +2.91, −1.44, −1.86 and −1.58.", "Static permittivity, with the ions free and the cell held: 7.45 along a, 6.47 along b and 6.86 along c, with a mean of 6.93. Of the 3.22 that the ions add to the mean, 0.60 comes from the vibration at 68 cm⁻¹ (kinetic energy 82% K and 12% Sb), 0.44 from that at 198 cm⁻¹ (70% S and 21% K) and 0.40 from that at 199 cm⁻¹ (72% S and 21% K). The lowest vibration that adds 0.1 or more is at 50 cm⁻¹ (52% K, 27% S and 21% Sb), and adds 0.12. The polar vibrations' mean frequency, weighted by what each adds and taken over inverse squares, is 100 cm⁻¹.", "Optical vibrations at Γ, without the longitudinal shift, run from 24 to 377 cm⁻¹, and number 45. The lowest one's kinetic energy is 75% K and 21% S, and the highest one's 73% S and 27% Sb. With the field that a long polar wave brings, the highest frequency in any direction is 388 cm⁻¹."]}, "run_times": {"this_calculation": ["Our DFT code, r²SCAN+rVV10 finite-difference Γ-point phonons with their ground state (16 atoms, 32 k-points): 89 s on 16 vCPUs (AMD EPYC).", "Our DFT code, r²SCAN DFPT permittivity and Born charges with their ground state (16 atoms, 32 k-points, further k-points of its own for the field's response): 96 s on 4 vCPUs (Intel Xeon Platinum 8488C).", "Together these used 30 vCPU-minutes."]}}